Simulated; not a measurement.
{"formula": "SrSi6", "space_group": "Cmcm", "property": "Bader charges", "method": {"name": "r²SCAN, with Bader's analysis of the density", "program": "our DFT code", "known_error": "In our tests on over 100 crystals, our DFT code's and VASP's mean charges of an element differed by 0.01 e in the median, and by about 0.3 e at most, in perchlorates, where our DFT code's match a calculation with all the electrons."}, "notes": ["Sites are numbered by element in the order of the structure's list, and are given only where an element's atoms differ by 0.05 e or more.", "A Bader charge is not an oxidation state: in a salt it's usually smaller, and in an alloy it also counts how the atoms share the space.", "Our own script averages the atoms' charges, and gives any maximum of the density on a bond between two like atoms of a non-metal or metalloid to those atoms.", "Electrons between the atoms, as in an electride, count as an atom's unless the density has a maximum there."], "values": {"mean_charges_e": {"Sr": 1.4, "Si": -0.23}, "charges_of_unlike_sites_e": {"Si1": -0.29, "Si2": -0.2, "Si3": -0.21}, "mean_basin_volumes_Å3": {"Sr": 18.3, "Si": 19.4}}, "structure": {"cell": {"a": 4.471, "b": 10.271, "c": 11.758}, "sites": [["Sr", "4c", 0, 0.227, 0.25], ["Si", "8f", 0, 0.0581, 0.6479], ["Si", "8f", 0, 0.2533, 0.5383], ["Si", "8f", 0, 0.4774, 0.5998]], "relaxed_in": "r²SCAN", "starting_structure": "a calculated one from the Materials Project"}, "ground_state": {"method": "r²SCAN", "program": "our DFT code", "energy_above_hull_meV_per_atom": 105, "magnetic_order": "none"}, "run_times": {"this_property": ["Our DFT code, r²SCAN single point with Bader charges (14 atoms, 384 k-points): 7 s on 16 vCPUs (AMD EPYC)."]}}